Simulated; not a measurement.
{"formula": "YbB6", "space_group": "Pm-3m", "property": "sound speeds, the Debye temperature, and rough estimates of the thermal conductivity", "method": {"name": "Christoffel's equation for sound, starting from the crystal as relaxed in r²SCAN", "program": "VASP 6.6.1", "run_in": "r²SCAN", "by_quantity": ["Debye temperature, longitudinal speed of sound, transverse speed of sound: r²SCAN, from the elastic constants"], "in_general": "The elastic constants, from strained cells in the ground state's own method, give the speeds and the Debye temperature. Cahill's model gives the conductivity of a glass, and Slack's formula a rough one for the crystal, with no scattering calculated and the anharmonicity guessed from Poisson's ratio. In our test on 51 measured crystals, with r²SCAN's elastic constants, Slack's was typically off by a factor of 2.6, either way. The ground state's own program gives the stresses. Our own scripts fit the elastic constants to them, and apply the published formulas."}, "values": {"longitudinal_sound_speed_of_a_polycrystal_in_km/s": 7.02, "shear_sound_speed_of_a_polycrystal_in_km/s": 3.96, "Debye_mean_of_the_sound_speeds_in_km/s": 4.04, "highest_sound_speed_in_any_direction_in_km/s": 9.05, "lowest_sound_speed_in_any_direction_in_km/s": 2.71, "acoustic_impedance_of_a_polycrystal_in_MRayl": 40.1, "Debye_temperature_from_the_elastic_constants_in_K": 561, "least_lattice_thermal_conductivity_at_300_K_by_Cahill's_model_in_W/(m_K)": 1.41, "lattice_thermal_conductivity_at_300_K_by_Slack's_formula_in_W/(m_K)": null}, "structure": {"cell": {"a": 4.106}, "sites": [["Yb", "1a", 0, 0, 0], ["B", "6f", 0.2002, 0.5, 0.5]], "relaxed_in": "r²SCAN", "starting_structure": "a calculated one from the Materials Project"}, "notes_on_the_results": {"notes": ["Sound, from the elastic constants by VASP's r²SCAN: in a polycrystal 7.02 km/s lengthwise and 3.96 in shear, from a bulk modulus of 162 GPa, a shear modulus of 89.6 GPa and a density of 5.71 g/cm³. Its acoustic impedance is 40.1 MRayl.", "The three waves' speeds in km/s are 9.05, 2.71 and 2.71 along a. Over all directions they range from 2.71 to 9.05.", "Debye temperature: 561 K, from a mean speed of 4.04 km/s, which is over the single crystal's directions and weights the slowest waves most.", "Cahill's model gives 1.41 W/(m K) at 300 K for the conductivity that its lattice would have as a glass, which is roughly the least that it could have.", "In r²SCAN it is a metal, whose electrons carry and scatter heat, so Slack's estimate is left out."]}, "run_times": {"this_calculation": ["The learned potential PET-OMat, finite-difference Hessian to precondition DFT's relaxation, 2 runs (7 atoms): 12 to 13 s each on 4 vCPUs (Intel Xeon).", "VASP, r²SCAN relaxation in a fixed cell for the elastic constants, 2 runs (7 atoms, 17×17×17 k-mesh, 4 steps): 24 to 30 min each on 16 vCPUs (Intel Xeon).", "Together these used 14 vCPU-hours."]}}